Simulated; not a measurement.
{"formula": "Y2HfO5", "space_group": "Pnma", "property": "effective masses", "method": {"name": "r²SCAN without spin–orbit coupling or phonons, as the bare bands' conductivity masses, averaged over each edge's carriers at 300 K", "program": "The DFT code and BoltzTraP2 26.3.1", "known_error": "We have no test on bands as narrow as its holes', whose masses depend strongly on the functional, and whose real carriers often hop as small polarons, while in our tests the electrons' masses of 12 semiconductors were 8% off HSE06's."}, "notes": ["A carrier's mass is the harmonic mean over directions.", "The distance to the next band is the least at one k-point, among the states within 0.1 eV of the edge.", "Coordinates of k are in the reciprocal axes of the conventional cell.", "The remaining notes are on the crystal's structure and ground state.", "The gap in r²SCAN is typically 20 to 30% too narrow, by our tests."], "values": {"electron_mass_mₑ": 0.57, "electron_masses_by_direction_mₑ": {"along b": 0.51, "along c": 0.6, "along a": 0.62}, "electron_density_of_states_mass_mₑ": 0.56, "effective_density_of_conduction_states_at_300_K_per_cm3": 1e+19, "conduction_bottom_at": "Γ", "distance_to_the_next_conduction_band_eV": 0.42, "hole_mass_mₑ": 3.7, "hole_masses_by_direction_mₑ": {"along b": 2.7, "along c": 2.7, "along a": 16}, "hole_density_of_states_mass_mₑ": 8.6, "effective_density_of_valence_states_at_300_K_per_cm3": 6.4e+20, "valence_top_at": "near k = (0, 0.39, 0)", "distance_to_the_next_valence_band_eV": 0.0}, "structure": {"cell": {"a": 10.605, "b": 3.724, "c": 11.491}, "sites": [["Y", "4c", 0.1281, 0.25, 0.2265], ["Y", "4c", 0.1301, 0.25, 0.5609], ["Hf", "4c", 0.1625, 0.25, 0.8904], ["O", "4c", 0.2347, 0.25, 0.0543], ["O", "4c", 0.2436, 0.25, 0.7332], ["O", "4c", 0.2627, 0.25, 0.392], ["O", "4c", 0.4848, 0.25, 0.6496], ["O", "4c", 0.5001, 0.25, 0.1055]], "relaxed_in": "r²SCAN", "starting_structure": "a calculated one from the Materials Project"}, "ground_state": {"method": "r²SCAN", "program": "dft", "energy_above_hull_meV_per_atom": 72, "magnetic_order": "none"}, "notes_on_the_results": {"notes": ["The remaining notes are on the crystal's structure and ground state.", "Another structure of this formula, one from the Materials Project in space group Pnma too but with its atoms arranged differently, lies 40 meV per atom below the crystal."]}, "run_times": {"this_property": ["r²SCAN single point with band energies, 5 runs (32 atoms, 24 k-points): from 13 s (bands at 32 k-points) to 67 s (bands at 320 k-points) on 16 vCPUs (AMD EPYC), summing to 3.8 min.", "r²SCAN single point with band energies (32 atoms, 24 k-points, bands at 1 k-point): 19 s on 4 vCPUs (AMD EPYC).", "BoltzTraP2, band interpolation and Boltzmann transport (32 atoms, 14 bands, 440 irreducible k-points): 4 s on 4 vCPUs (AMD EPYC).", "Together these used 62 vCPU-minutes."]}}